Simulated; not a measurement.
{"formula": "CaNpBr6", "space_group": "C2/m", "property": "altermagnetism and spin splitting", "method": {"name": "r²SCAN+rVV10", "program": "dft", "known_error": "Its classing of a given order agreed with a second analysis for all 137 antiferromagnets in our tests, so it is as sure as the calculated order and structure."}, "notes": ["These values belong to the calculated collinear order, which may well not be the real one, and another order would have others.", "In the calculated order, spins are opposed in half of the Np–Np pairs at 6.80 Å and in all at 6.97 Å. The real crystal's pattern can be another.", "The values leave out spin–orbit coupling.", "The remaining notes are on the crystal's structure and ground state.", "A partly filled 5f shell has several states in r²SCAN, and a calculation can end in one that is up to 0.1 eV per atom above the lowest, with another gap and another ranking of the magnetic orders.", "The moments on neptunium are the spins alone, without the orbital moment, which opposes the spin and is usually as large or larger. The real moments on neptunium, and their order, may be quite different, or they may vanish.", "r²SCAN puts the filled 5f levels of neptunium too high and the empty ones too low, so the real gap may be much wider than r²SCAN's, as it was by 1.5 to 2 eV in our tests of three dioxides.", "r²SCAN+rVV10 can choose the wrong magnetic order, or give one to a crystal that really has none."], "values": {"is_altermagnet": false, "largest_spin_moment_within_a_sphere_μB": 2.96}, "structure": {"cell": {"a": 7.005, "b": 11.664, "c": 6.975, "beta": 107.25}, "sites": [["Ca", "2a", 0, 0, 0], ["Np", "2d", 0, 0.5, 0.5], ["Br", "4i", 0.2497, 0, 0.7376], ["Br", "8j", 0.2364, 0.3353, 0.7455]], "relaxed_in": "r²SCAN+rVV10", "starting_structure": "a calculated one from the Alexandria database"}, "ground_state": {"method": "r²SCAN+rVV10", "program": "dft", "energy_above_hull_meV_per_atom": 1, "magnetic_order": "antiferromagnetic"}, "notes_on_the_results": {"notes": ["It isn't an altermagnet, since a translation takes one spin's atoms to the other's, which makes the two spins' bands the same at every k-point. None of the orders that were searched is one."]}}